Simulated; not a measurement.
{"formula": "Mg5Au3", "space_group": "I4/mcm", "property": "Bader charges", "method": {"name": "r²SCAN, with Bader's analysis of the density", "program": "our DFT code", "known_error": "In our tests on over 100 crystals, our DFT code's and VASP's mean charges of an element differed by 0.01 e in the median, and by about 0.3 e at most, in perchlorates, where our DFT code's match a calculation with all the electrons."}, "notes": ["Sites are numbered by element in the order of the structure's list, and are given only where an element's atoms differ by 0.05 e or more.", "A Bader charge is not an oxidation state: in a salt it's usually smaller, and in an alloy it also counts how the atoms share the space.", "Our own script averages the atoms' charges, and gives any maximum of the density on a bond between two like atoms of a non-metal or metalloid to those atoms.", "Electrons between the atoms, as in an electride, count as an atom's unless the density has a maximum there.", "The values leave out spin–orbit coupling."], "caution": "The crystal's structure or ground state is in some doubt; see the notes after the results.", "structure": {"cell": {"a": 10.586, "c": 5.344}, "sites": [["Mg", "4b", 0, 0.5, 0.25], ["Mg", "16k", 0.0806, 0.2204, 0], ["Au", "4a", 0, 0, 0.25], ["Au", "8h", 0.1615, 0.6615, 0]], "relaxed_in": "r²SCAN", "starting_structure": "a calculated one from the Alexandria database"}, "values": {"mean_charges_e": {"Mg": 1.55, "Au": -2.58}, "charges_of_unlike_sites_e": {"Au1": -1.91, "Au2": -2.91}, "mean_basin_volumes_Å3": {"Mg": 6.6, "Au": 39.0}}, "ground_state": {"method": "r²SCAN", "program": "our DFT code", "energy_above_hull_meV_per_atom": 0, "magnetic_order": "none"}, "notes_on_the_results": {"notes": ["The remaining notes are on the crystal's structure and ground state.", "Learned potentials relaxed some other structures of this formula and put them higher, and DFT didn't calculate them, so one may still be lower."]}, "run_times": {"this_property": ["Our DFT code, r²SCAN single point with Bader charges (16 atoms, 320 k-points): 40 s on 4 vCPUs (AMD EPYC)."]}}